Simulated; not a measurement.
{"formula": "RbYPuBr6", "space_group": "P-31c", "property": "relaxed structure and formation energy", "method": {"name": "r²SCAN+U (U = 1 eV on Pu)", "program": "dft", "known_error": "On 18 oxides and halides of Np and Pu in our tests, each left out of the fit of its elements' energies, it missed measured formation enthalpies by 0.04 eV per atom on average, but, partly against estimated enthalpies, it put some halides 0.05 to 0.27 too low."}, "notes": ["A learned potential took the relaxation's first steps, and DFT finished it. No distortion of lower symmetry was looked for, except any that an order of spins or orbitals brings, so the crystal may be unstable against one.", "The values with spin–orbit coupling rest on a further run, with no atom moved and the spins started along c. All the others leave it out.", "The hull is built from a list of measured and predicted phases of these elements, in the same method. Most of those were relaxed by a learned potential and then loosely by DFT, which in a few left the potential's cell as it was.", "The energies of the metals with a U, and of O₂, F₂ and Cl₂, each have a shift that is fitted to measured formation enthalpies.", "The density takes Pu's mass number as 244.", "Our list of phases has no other structure of this formula, so none was compared.", "The moments on plutonium are the spins alone, without the orbital moment, which opposes the spin and is usually as large or larger. The real moments on plutonium, and their order, may be quite different, or they may vanish. With five 5f electrons plutonium's real moment is about 1 μB at most, and with six it is zero, so a larger spin here doesn't mean a larger real moment.", "Plutonium has no stable isotope, so this crystal is radioactive.", "The formation energy isn't corrected for spin–orbit coupling.", "In our tests on NpO₂ and PuO₂, the gap in r²SCAN+U was 0.9 to 1.4 eV too narrow (against the measured gaps in McCleskey et al., J. Appl. Phys. 113, 013515, 2013).", "With spin–orbit coupling a gap in r²SCAN+U is usually too narrow, so it needn't be nearer the real one than the gap without.", "r²SCAN+U can choose the wrong magnetic order, or give one to a crystal that really has none."], "caution": "Some of these results are doubtful; see the notes after them.", "values": {"formation_energy_eV_per_atom": -2.05, "energy_above_hull_meV_per_atom": 0, "band_gap_eV": 0.89, "gap_is_direct": true, "least_direct_gap_eV": 0.89, "density_g_per_cm3": 4.09, "volume_Å3_per_atom": 40.53, "magnetic_order": "ferromagnetic", "kind_of_order_is_decided_in_this_method": false, "net_moment_μB_per_formula_unit": 6.0, "band_gap_with_spin_orbit_eV": 0.56, "dimensions_of_bonding": 3, "is_polar": false, "nearest_neighbours_Å": {"Y–Br": 2.81, "Pu–Br": 3.02, "Rb–Br": 3.45}, "neighbours": {"Rb": "6 Br at 3.45 Å [RbBr₆ octahedron]", "Y": "6 Br at 2.81 Å [YBr₆ octahedron, angles 86 to 95°]", "Pu": "6 Br at 3.02 Å [PuBr₆ octahedron, angles 79 to 95°]", "Br": "1 Y at 2.81 Å, 1 Pu at 3.02 Å and 1 Rb at 3.45 Å"}, "lowest_mixture_of_other_formulas": [{"formula": "Rb3YBr6", "space_group": "Pnma", "share_of_atoms": 0.37, "formation_energy_eV_per_atom": -2.113, "structure_is_by_analogy": true}, {"formula": "PuBr2", "space_group": "P-3m1", "share_of_atoms": 0.333, "formation_energy_eV_per_atom": -1.874, "structure_is_from": "Alexandria"}, {"formula": "YBr3", "space_group": "C2/m", "share_of_atoms": 0.296, "formation_energy_eV_per_atom": -2.159, "structure_is_from": "the Materials Project"}], "energy_above_that_mixture_meV_per_atom": -4}, "structure": {"cell": {"a": 7.6, "c": 14.584}, "sites": [["Rb", "2b", 0, 0, 0], ["Y", "2c", "1/3", "2/3", 0.25], ["Pu", "2d", "2/3", "1/3", 0.25], ["Br", "12i", 0.0212, 0.3792, 0.1377]], "relaxed_in": "r²SCAN+U (U = 1 eV on Pu)", "before_relaxation": {"source": "a calculated one from the Alexandria database", "space_group": "P-31c", "cell": {"a": 7.516, "c": 15.298}, "sites": [["Rb", "2b", 0, 0, 0], ["Y", "2c", "1/3", "2/3", 0.25], ["Pu", "2d", "2/3", "1/3", 0.25], ["Br", "12i", 0.0158, 0.3755, 0.1412]]}}, "notes_on_the_results": {"notes": ["Through its 6 Br, Y shares edges with 3 Pu. Through its 6 Br, Pu shares edges with 3 Y. That count leaves out Rb.", "The formation energy is relative to bcc Rb, hcp Y (ferromagnetic in r²SCAN, unlike the real metal; the moments lower that metal by about 40 meV per Y atom), Pu's fitted energy and solid Br₂.", "The magnetic order is undecided, since the lowest states are too close to rank with confidence. The spins lie 7.6 Å or more apart and hardly couple, so they would be paramagnetic at all but the lowest temperatures.", "Occupations of the f shells' natural orbitals, out of 1 for each spin, with U = 1 eV on Pu: Pu, majority 0.99 × 4, 0.97 × 2, 0.02 and minority 0.02, 0.01 × 5, 0.00. These 5f orbitals are found without spin–orbit coupling, which would mix them, so the real states are combinations of them.", "The electrons with a U may settle in several states, and this is the lowest that a search found in this cell.", "The band gap is direct, at M. Both edges of the gap belong to the majority spin. The valence bands are as high at Γ, to within 0.01 eV."]}, "run_times": {"relaxation_and_ground_state": ["The learned potential PET-OMat, first guess at the structure, which DFT may not use (18 atoms): 5 s on 4 vCPUs (AMD EPYC).", "r²SCAN+U single point, 6 runs (18 atoms, spin-polarised): from 51 s (12 k-points, light settings) to 1.9 min (18 k-points) on 4 vCPUs (Intel Xeon), summing to 8.0 min.", "r²SCAN+U single point, 5 runs (spin-polarised): from 22 s (36 atoms, 16 k-points, light settings) to 92 s (18 atoms, 96 k-points) on 16 vCPUs, summing to 4.1 min.", "r²SCAN+U search for the lowest filling of the orbitals, 2 runs (18 atoms, 4 k-points, spin-polarised, light settings): 19 to 23 s each on 4 vCPUs (Intel Xeon).", "r²SCAN+U relaxation, 3 runs (18 atoms, spin-polarised): from 1.7 min (75 k-points, 2 steps) to 3.5 min (32 k-points, 10 steps) on 16 vCPUs, summing to 7.0 min.", "r²SCAN+U single point with band energies, 3 runs (18 atoms, spin-polarised): from 57 s (32 k-points, bands at 11 k-points) to 91 s (75 k-points, bands at 39 k-points) on 16 vCPUs (Intel Xeon), summing to 3.7 min.", "r²SCAN+U+SOC single point with band energies, 2 runs (18 atoms, 32 k-points): 4.8 min (bands at 11 k-points) and 21 min (with a search for the band edges over many further k-points) on 16 vCPUs (Intel Xeon).", "Together these used 11 vCPU-hours."]}}